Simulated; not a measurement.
{"formula": "AgZnGaTe3", "space_group": "Cm", "property": "point defect", "of": {"defect": "Al on Zn's site"}, "method": {"name": "DD-RSH-CAM supercell at one k-point, with the atoms held where r²SCAN+rVV10 left them after a search in PBEsol, and corrected for its size", "program": "VASP 6.6.1, with our DFT code for the band gap and the permittivities, and pydefect 0.10.1 for the correction", "known_error": "Seventeen donors' levels were 0.19 eV from measured ones on average, but the six deeper than 0.1 eV were 0.4 off and the worst 1.7."}, "notes": ["Those differ slightly, which adds to the error of any difference between the runs, and can by itself fail a check.", "Only the nearest neighbours are listed, so longer bonds may be left out.", "A shallow level's depth isn't the hybrid's own, since the model takes its mass and permittivity from the study in r²SCAN.", "The remaining notes are on the crystal's structure and ground state.", "r²SCAN+rVV10 puts Cu's and Ag's filled d levels too high, so such a compound's gap is typically 0.6 to 1.1 eV too narrow, and can close.", "With spin–orbit coupling a gap in r²SCAN+rVV10 is usually too narrow, so it needn't be nearer the real one than the gap without."], "caution": "Some of these results are doubtful; see the notes after them.", "values": {"host_band_gap_eV": 1.25, "stable_charges": [1, 0], "transition_levels": [{"charges": "+1/0", "above_valence_band_eV": 1.23, "below_conduction_band_eV": 0.01, "kind": "shallow donor"}]}, "structure": {"cell": {"a": 14.475, "b": 4.325, "c": 6.264, "beta": 115.54}, "sites": [["Ag", "2a", 0, 0, 0], ["Zn", "2a", 0.3327, 0, 0.3272], ["Ga", "2a", 0.6645, 0, 0.6748], ["Te", "2a", 0.1719, 0, 0.4286], ["Te", "2a", 0.4971, 0, 0.7254], ["Te", "2a", 0.8269, 0, 0.0819]], "relaxed_in": "r²SCAN+rVV10", "starting_structure": "a calculated one, made by putting other elements into a structure from the Materials Project or the Crystallography Open Database and relaxing it with the learned potential PET-OMat"}, "ground_state": {"method": "r²SCAN+rVV10", "program": "our DFT code", "energy_above_hull_meV_per_atom": 17, "magnetic_order": "none"}, "notes_on_the_results": {"notes": ["Charges from +1 to −1 were calculated, in a supercell of 48 atoms whose images lie 10.7 Å apart. There, at one mean-value k-point, away from Γ, VASP relaxed 14 defect structures with PBEsol, and then, with r²SCAN+rVV10, the best at each charge that the defect held. A relaxation stops, often at its first step in the second functional, once it is predicted to gain under 4 meV more in the first or 8 meV in the second, and that gain is counted. One that runs out of steps may have up to 50 meV left. The size correction (after Kumagai and Oba) uses a static permittivity of 10.5 to 11.2 by axis, from our DFT code's perturbation theory with r²SCAN. That functional gives this crystal a direct gap of only 0.53 eV, so the permittivity is a rough one, from a coarse k-mesh that avoids the points of high symmetry.", "VASP then ran DD-RSH-CAM on three of the defect's structures and on the perfect cell, with the atoms held. Those are the states that were stable in r²SCAN or might become so, and the hybrid hasn't tested any other charge. The valence-band top is the perfect cell's highest level, moved by r²SCAN's step from its k-point to the true top, and the gap of 1.2 eV is DD-RSH-CAM's by our DFT code. These values leave out spin–orbit coupling, which narrows the ground state's gap by 0.11 eV. DD-RSH-CAM's share of exact exchange falls from 100% at short range to 11% at long range, which is the inverse of the crystal's electronic permittivity, and is half way between at 0.4 Å.", "As the Fermi level rises through the gap, the defect's charge goes from +1 to 0. (+1/0) is shallow: no deeper state of its electron was found, and a hydrogen-like model with a calculated band mass of 0.12 free-electron masses binds it by roughly 0.014 eV. No negative state was found to be stable in the gap (though the crossing (+1/−1) lies only 0.38 eV inside the conduction band).", "Counting from the valence-band top, the study from r²SCAN+rVV10's energies, in HSE06's gap of 1.0 eV, has (+1/0) shallow, about 0.014 eV from the conduction-band bottom by a hydrogen-like model.", "At a charge of +1, it has 4 Te at 2.62 to 2.68 Å, where Zn had 4 Te at 2.60 to 2.66 Å."]}, "run_times": {"this_property": ["Our DFT code, r²SCAN DFPT permittivity and Born charges with their ground state (6 atoms, 192 k-points, further k-points of its own for the field's response): 87 s on 16 vCPUs (Intel Xeon).", "Our DFT code, RPA@r²SCAN dielectric matrix at one q-point with its ground state (6 atoms, 4 k-points, 738 empty bands, 150 eV screening cutoff): 9 s on 16 vCPUs (AMD EPYC).", "Our DFT code, DD-RSH-CAM single point (6 atoms, 100 k-points): 1.8 min on 16 vCPUs (AMD EPYC).", "Our DFT code, DD-RSH-CAM's screened stand-in single point with band energies (6 atoms, 100 k-points, bands at 3 k-points): 2.4 min on 16 vCPUs (AMD EPYC).", "Our DFT code, r²SCAN single point, 2 runs (6 atoms): 7 s (48 k-points) and 25 s (192 k-points) on 4 vCPUs (Intel Xeon).", "Our DFT code, r²SCAN single point with band energies, 3 runs (6 atoms, 135 k-points): from 12 s (bands at 4 k-points) to 43 s (bands at 204 k-points) on 4 vCPUs (Intel Xeon 6975P-C), summing to 71 s.", "Our DFT code, HSE06 single point with band energies (6 atoms, 100 k-points, bands at 3 k-points): 87 s on 16 vCPUs (AMD EPYC).", "Our DFT code, HSE06 single point (6 atoms, 100 k-points): 37 s on 16 vCPUs (AMD EPYC 9R45).", "Our DFT code, r²SCAN DFPT permittivity and Born charges with their ground state (6 atoms, 48 k-points): 2.8 min on 4 vCPUs (AMD EPYC 9R45).", "Our DFT code, r²SCAN DFPT Γ-point phonons with their ground state (6 atoms, 48 k-points): 9.1 min on 4 vCPUs (AMD EPYC 9R45).", "pydefect, finite-size charge corrections, 20 runs: 2 to 3 s each on 4 vCPUs (AMD EPYC), summing to 44 s.", "Its runs, timed or not, include those on the perfect crystal, and the semilocal search for the defect's structures."]}}